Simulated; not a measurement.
{"formula": "Cs2TeI6", "space_group": "Fm-3m", "property": "point defect", "of": {"defect": "interstitial H"}, "method": {"name": "DD-RSH-CAM supercell at one k-point, with the atoms held where r²SCAN+rVV10 left them after a search in PBEsol, and corrected for its size", "program": "VASP 6.6.1, with our DFT code for the band gap and the permittivities, and pydefect 0.10.1 for the correction"}, "notes": ["Charges from +1 to −1 were calculated, in a supercell of 54 atoms whose images lie 14.3 Å apart. There, at one mean-value k-point, away from Γ, VASP relaxed ten defect structures with PBEsol, and then, with r²SCAN+rVV10, the best at each charge that the defect held. A relaxation stops, often at its first step in the second functional, once it is predicted to gain under 4 meV more in the first or 8 meV in the second, and that gain is counted. One that runs out of steps may have up to 50 meV left. The size correction (after Kumagai and Oba) uses a static permittivity of 9.0.", "VASP then ran DD-RSH-CAM on four of the defect's structures and on the perfect cell, with the atoms held. Those are the states that were stable in r²SCAN or might become so, and the hybrid hasn't tested any other charge. The valence-band top is the perfect cell's highest level, moved by r²SCAN's step from its k-point to the true top, and the gap of 2.3 eV is DD-RSH-CAM's by our DFT code. These values leave out spin–orbit coupling, which narrows the ground state's gap by 0.23 eV. DD-RSH-CAM's share of exact exchange falls from 100% at short range to 19% at long range, which is the inverse of the crystal's electronic permittivity, and is half way between at 0.4 Å.", "Only its likeliest places were calculated, so a lower one may have been missed. Only the nearest neighbours are listed, so longer bonds may be left out.", "The remaining notes are on the crystal's structure and ground state.", "The gap of a halide in r²SCAN+rVV10 is typically 25 to 35% too narrow, by our tests.", "With spin–orbit coupling a gap in r²SCAN+rVV10 is usually too narrow, so it needn't be nearer the real one than the gap without."], "caution": "Some of these results are doubtful; see the notes after them.", "structure": {"cell": {"a": 11.683}, "sites": [["Cs", "8c", 0.25, 0.25, 0.25], ["Te", "4a", 0, 0, 0], ["I", "24e", 0.252, 0, 0]], "relaxed_in": "r²SCAN+rVV10", "starting_structure": "a calculated one from the Materials Project"}, "values": {"host_band_gap_eV": 2.26, "stable_charges": [1, 0, -1], "further_charges_may_be_stable": true, "transition_levels": [{"charges": "+1/0", "above_valence_band_eV": 1.46, "below_conduction_band_eV": 0.8}, {"charges": "0/-1", "above_valence_band_eV": 2.0, "below_conduction_band_eV": 0.26}]}, "ground_state": {"method": "r²SCAN+rVV10", "program": "our DFT code", "energy_above_hull_meV_per_atom": 0, "magnetic_order": "none"}, "notes_on_the_results": {"notes": ["As the Fermi level rises through the gap, the defect's charge goes from +1 to 0, then −1. (+1/0) lies 1.46 eV above the valence-band top and 0.80 eV below the conduction-band bottom. (0/−1) lies 2.00 eV above the valence-band top and 0.26 eV below the conduction-band bottom.", "Counting from the valence-band top, the study from r²SCAN+rVV10's energies, in HSE06's gap of 1.8 eV, has (+1/0) at 1.00 eV. That puts (+1/0) 0.77 eV below HSE06's conduction-band bottom. That study's energy at a charge of 0 isn't plain r²SCAN's, whose self-interaction tends to spread a carrier. The trapped electron's energy is taken from its orbital, as calculated in the same structure without that carrier.", "At a charge of +1, it has 2 I at 1.84 to 2.00 Å. At a charge of 0, with one unpaired electron and 87% of the atoms' spin on one Te and one I, it has 1 I at 1.68 Å. At a charge of −1, it has 1 I at 1.66 Å, and 2 I atoms have moved 0.7 Å off their sites.", "With self-interaction taken out, the study in r²SCAN traps an electron 0.77 eV from the conduction-band bottom, at a charge of 0. Methods can differ by half an eV or more on such a carrier, even on one structure.", "No starting structure put a second electron into the first one's distortion, so a state with two may lie lower than any here, which would deepen its level or add one."], "on_the_method": {"known_error": "This sort of defect wasn't checked systematically, but donors' levels deeper than 0.1 eV were 0.4 eV from measured ones on average, and anion vacancies' 0.2 eV."}}, "run_times": {"this_property": ["Our DFT code, r²SCAN DFPT permittivity and Born charges with their ground state (9 atoms, 4×4×4 k-mesh, further k-points of its own for the field's response): 16 s on 16 vCPUs (Intel Xeon).", "Our DFT code, RPA@r²SCAN dielectric matrix at one q-point with its ground state (9 atoms, 1 k-point, 1,663 empty bands, 150 eV screening cutoff): 36 s on 16 vCPUs (Intel Xeon).", "Our DFT code, DD-RSH-CAM single point (9 atoms, 4×4×4 k-mesh): 68 s on 16 vCPUs (Intel Xeon).", "Our DFT code, DD-RSH-CAM's screened stand-in single point with band energies (9 atoms, 4×4×4 k-mesh, bands at 1 k-point): 86 s on 16 vCPUs (Intel Xeon).", "Our DFT code, r²SCAN single point, 2 runs (9 atoms): 7 s (3×3×3 k-mesh) and 9 s (5×5×5 k-mesh) on 4 vCPUs (Intel Xeon).", "Our DFT code, r²SCAN single point with band energies, 3 runs (9 atoms, 3×3×3 k-mesh): from 9 s (bands at 15 k-points) to 11 s (bands at 22 k-points) on 4 vCPUs (Intel Xeon), summing to 30 s.", "Our DFT code, HSE06 single point (9 atoms, 4×4×4 k-mesh): 51 s on 16 vCPUs (Intel Xeon).", "Our DFT code, r²SCAN single point with band energies (9 atoms, 4×4×4 k-mesh, bands at 4 k-points): 11 s on 4 vCPUs (Intel Xeon).", "Our DFT code, r²SCAN DFPT Γ-point phonons, permittivity and Born charges with their ground state (9 atoms, 4×4×4 k-mesh, further k-points of its own for the field's response): 54 s on 16 vCPUs (Intel Xeon).", "pydefect, finite-size charge corrections, 16 runs: 2 to 3 s each on 4 vCPUs (AMD EPYC), summing to 40 s.", "Its runs, timed or not, include those on the perfect crystal, and the semilocal search for the defect's structures."]}}